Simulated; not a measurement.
{"formula": "Ti4Mn3Pt", "space_group": "Pmmm", "property": "relaxed structure and formation energy", "method": {"name": "r²SCAN", "program": "dft", "known_error": "On magnetic metals in our tests, it missed measured formation enthalpies by 0.08 eV per atom and volumes by 2% on average. Its competing phases and elements may have used any of our builds. Put on one zero, their energies agreed within 0.13 meV per atom in nine of ten, but about one magnetic run in fifty ended in another state."}, "notes": ["A learned potential took the relaxation's first steps, and DFT finished it. No distortion of lower symmetry was looked for, except any that an order of spins or orbitals brings, so the crystal may be unstable against one.", "In our tests the cohesive energies of 22 transition metals missed by 0.4 eV per atom on average, and a compound carries its elements' errors in proportion.", "The states at the Fermi level are averaged over about 0.1 eV.", "A label such as Ti1 counts that element's sites, in the structure's order.", "The formation energy is relative to ω-Ti (lower in r²SCAN than its usual form), antiferromagnetic δ-Mn (lower in r²SCAN than its usual form) and fcc Pt.", "Our list of phases has no other structure of this formula, so none was compared.", "r²SCAN can give a metal moments that are too large, or that the real one lacks, and can choose the wrong order."], "values": {"formation_energy_eV_per_atom": -0.373, "energy_above_hull_meV_per_atom": 30, "cohesive_energy_eV_per_atom": 4.64, "band_gap_eV": 0.0, "states_at_fermi_level_per_eV_per_atom": 0.45, "unenhanced_sommerfeld_coefficient_mJ_per_K2_per_mol_of_atoms": 1.07, "density_g_per_cm3": 8.27, "volume_Å3_per_atom": 13.84, "magnetic_order": "ferrimagnetic", "kind_of_order_is_decided_in_this_method": true, "net_moment_μB_per_formula_unit": 0.87, "formation_energy_with_spin_orbit_eV_per_atom": -0.374, "band_gap_with_spin_orbit_eV": 0.0, "states_at_fermi_level_with_spin_orbit_per_eV_per_atom": 0.46, "dimensions_of_bonding": 3, "is_polar": false, "nearest_neighbours_Å": {"Ti–Mn": 2.49, "Ti–Pt": 2.65}, "neighbours": {"Ti1": "8 Mn (4 at 2.60 and 4 at 2.65 Å) and 6 Ti (4 at 2.93 and 2 at 3.05 Å)", "Ti2": "4 Mn at 2.59 Å, 4 Pt at 2.65 Å and 6 Ti (2 at 3.05 and 4 at 3.11 Å)", "Ti3": "6 Mn (2 at 2.49 and 4 at 2.65 Å), 2 Pt at 2.70 Å and 6 Ti (2 at 2.93, 2 at 3.05 and 2 at 3.11 Å)", "Mn1": "8 Ti (4 at 2.49 and 4 at 2.65 Å) and 6 Mn (4 at 3.02 and 2 at 3.05 Å)", "Mn2": "8 Ti (2 at 2.59, 2 at 2.60 and 4 at 2.65 Å), 2 Pt at 3.01 Å and 4 Mn (2 at 3.02 and 2 at 3.05 Å)", "Pt": "8 Ti (4 at 2.65 and 4 at 2.70 Å), 4 Mn at 3.01 Å and 2 Pt at 3.05 Å"}, "lowest_mixture_of_other_formulas": [{"formula": "TiMn2", "space_group": "P6_3/mmc", "share_of_atoms": 0.5, "formation_energy_eV_per_atom": -0.134, "structure_is_from": "the Materials Project"}, {"formula": "Ti3Pt", "space_group": "Pm-3n", "share_of_atoms": 0.417, "formation_energy_eV_per_atom": -0.694, "structure_is_from": "the Materials Project"}, {"formula": "TiMn2Pt", "space_group": "P4/mmm", "share_of_atoms": 0.083, "formation_energy_eV_per_atom": -0.561, "structure_is_from": "our own calculations"}], "energy_above_that_mixture_meV_per_atom": 30}, "structure": {"cell": {"a": 3.048, "b": 4.33, "c": 8.391}, "sites": [["Ti", "1a", 0, 0, 0], ["Ti", "1c", 0, 0, 0.5], ["Ti", "2r", 0, 0.5, 0.2347], ["Mn", "1f", 0.5, 0.5, 0], ["Mn", "2s", 0.5, 0, 0.2507], ["Pt", "1h", 0.5, 0.5, 0.5]], "relaxed_in": "r²SCAN", "before_relaxation": {"source": "a calculated one from the Alexandria database", "space_group": "Pmmm", "cell": {"a": 3.044, "b": 4.328, "c": 8.414}, "sites": [["Ti", "1a", 0, 0, 0], ["Ti", "1c", 0, 0, 0.5], ["Ti", "2r", 0, 0.5, 0.234], ["Mn", "1f", 0.5, 0.5, 0], ["Mn", "2s", 0.5, 0, 0.2509], ["Pt", "1h", 0.5, 0.5, 0.5]]}}, "notes_on_the_results": {"notes": ["The values with spin–orbit coupling rest on a further run, with no atom moved and the spins started along c. All the others leave it out. The coupling's change in the states at the Fermi level is only rough, above all near a band's edge, since its tetrahedra aren't corrected for the bands' curvature.", "The hull is built from a list of measured and predicted phases of these elements, in the same method. Most of those were relaxed by a learned potential and then loosely by DFT, which in a few left the potential's cell as it was. Where a further search of such a phase's structure and magnetic order ended lower and lowers the hull, that result counts.", "The relaxed crystal is itself among the listed phases, one from Alexandria."]}, "run_times": {"relaxation_and_ground_state": ["The learned potential PET-OMat, first guess at the structure, which DFT may not use (8 atoms): 10 s on 4 vCPUs (AMD EPYC).", "r²SCAN single point, 37 runs (8 atoms, spin-polarised): from 25 s (80 k-points) to 3.7 min (420 k-points, light settings) on 4 vCPUs (AMD EPYC), summing to 71 min.", "r²SCAN single point, 25 runs (spin-polarised): from 57 s (16 atoms, 400 k-points) to 7.4 min (16 atoms, 224 k-points, light settings) on 16 vCPUs (AMD EPYC), summing to 57 min.", "r²SCAN relaxation, 4 runs (8 atoms, spin-polarised): from 14 s (378 k-points, 6 steps) to 65 s (704 k-points, 15 steps) on 16 vCPUs (AMD EPYC), summing to 2.0 min.", "r²SCAN single point, 7 runs (8 atoms, light settings): from 10 s (420 k-points) to 30 s (420 k-points, spin-polarised) on 4 vCPUs (AMD EPYC), summing to 2.7 min.", "r²SCAN single point, 3 runs (spin-polarised): from 15 s (8 atoms, 800 k-points) to 42 s (16 atoms, 192 k-points, light settings) on 16 vCPUs (AMD EPYC), summing to 76 s.", "r²SCAN relaxation, 2 runs (16 atoms, spin-polarised): 2.1 min (400 k-points, 4 steps) and 2.3 min (162 k-points, 7 steps) on 16 vCPUs (AMD EPYC).", "r²SCAN single point with band energies (8 atoms, 704 k-points, bands at 342 k-points, spin-polarised): 21 s on 16 vCPUs (AMD EPYC).", "r²SCAN single point with density of states (8 atoms, 216 k-points, 1,728-point k-mesh for the density of states, spin-polarised): 9 s on 16 vCPUs (AMD EPYC).", "r²SCAN+SOC single point with density of states (8 atoms, 216 k-points, 1,728-point k-mesh for the density of states): 2.7 min on 16 vCPUs (AMD EPYC).", "Together these used 23 vCPU-hours."]}}